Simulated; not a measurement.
{"solid": "Co2Al5", "about": "A crystal that was tested as a rival to conductors in their atomic layer deposition. It may be unstable, or no solid at these temperatures. It was relaxed from a database's structure, with no shaking. No other forms were searched, so this needn't be the lowest or the usual one.", "method": "Plane-wave PAW DFT, with no Hubbard U or spin–orbit coupling. rev-vdW-DF2 made the structures, and the other functionals are single points on those. Each energy had a search for lower electronic states, and is extrapolated to no smearing. optB88-vdW is close kin to rev-vdW-DF2, so their agreement shows little, and RPBE has no dispersion, which leaves layered and molecular crystals strained or unbound. Every functional's thermal terms come from rev-vdW-DF2's harmonic phonons (by phonopy), at a fixed volume, with no electronic, magnetic or configurational entropy. Melting, sublimation and other changes of phase are ignored.", "lab_check": "Against 26 measured enthalpies of formation of silicides and aluminides, the mean absolute error was 0.032 eV an atom (5.9% of the mean size) in rev-vdW-DF2, 0.046 (8.6%) in r²SCAN+rVV10, 0.049 (9.1%) in optB88-vdW and 0.026 (4.8%) in RPBE. In rev-vdW-DF2, 226 differences between them of over 0.1 eV an atom (0.29 on average) were 15% off, and 100% had the right sign. So rev-vdW-DF2 met our pass mark (0.07 eV an atom and 15%, with differences under 50% off and 85% right in sign). Other solids weren't checked.", "formation_in_eV_an_atom": {"from": "solid Co and solid Al", "static_energy": {"rev-vdW-DF2": -0.462, "r²SCAN+rVV10": -0.41, "optB88-vdW": -0.474, "RPBE": -0.433}, "agreement_on_that": "The methods agree on the sign, and range over 0.06 eV an atom, or 14% of their mean.", "enthalpy_at_298_K": {"rev-vdW-DF2": -0.458, "r²SCAN+rVV10": -0.406, "optB88-vdW": -0.47, "RPBE": -0.429}, "free_energy_at_200_°C": {"rev-vdW-DF2": -0.436, "r²SCAN+rVV10": -0.385, "optB88-vdW": -0.449, "RPBE": -0.408}, "free_energy_at_300_°C": {"rev-vdW-DF2": -0.432, "r²SCAN+rVV10": -0.38, "optB88-vdW": -0.444, "RPBE": -0.403}, "free_energy_at_400_°C": {"rev-vdW-DF2": -0.427, "r²SCAN+rVV10": -0.375, "optB88-vdW": -0.439, "RPBE": -0.398}}, "in_rev-vdW-DF2": {"space_group": "P6_3/mmc (194)", "volume_in_Å³_an_atom": 13.7, "shortest_distances_in_Å": {"Al–Al": 2.615, "Al–Co": 2.336, "Co–Co": 2.935}, "structure": {"cell": {"a_Å": 7.652, "b_Å": 7.652, "c_Å": 7.563, "alpha": 90.0, "beta": 90.0, "gamma": 120.0}, "fractional_positions": "Al 0.0000 0.0000 0.0000; Al 0.0000 0.0000 0.5000; Al 0.4679 0.9357 0.2500; Al 0.5321 0.4679 0.7500; Al 0.9357 0.4679 0.7500; Al 0.0643 0.5321 0.2500; Al 0.4679 0.5321 0.2500; Al 0.5321 0.0643 0.7500; Al 0.1943 0.3886 0.9399; Al 0.8057 0.1943 0.4399; Al 0.3886 0.1943 0.4399; Al 0.6114 0.8057 0.9399; Al 0.1943 0.8057 0.9399; Al 0.8057 0.6114 0.0601; Al 0.8057 0.1943 0.0601; Al 0.8057 0.6114 0.4399; Al 0.3886 0.1943 0.0601; Al 0.6114 0.8057 0.5601; Al 0.1943 0.3886 0.5601; Al 0.1943 0.8057 0.5601; Co 0.3333 0.6667 0.7500; Co 0.6667 0.3333 0.2500; Co 0.1278 0.2557 0.2500; Co 0.8722 0.1278 0.7500; Co 0.2557 0.1278 0.7500; Co 0.7443 0.8722 0.2500; Co 0.1278 0.8722 0.2500; Co 0.8722 0.7443 0.7500"}, "phonons": {"atoms_in_the_supercell": 84, "highest_in_cm⁻¹_with_no_LO–TO_splitting": 451, "zero_point_energy_in_eV_an_atom": 0.047, "entropy_at_298_K_in_J/K_a_mole_of_formula_units": 163.9}}, "run_times": ["rev-vdW-DF2 relaxation of a crystal (28 atoms): 14 s on 16 vCPUs (AMD EPYC).", "rev-vdW-DF2 single point, with a search for lower electronic states (28 atoms): 27 s on 16 vCPUs (AMD EPYC).", "r²SCAN+rVV10 single point, with a search for lower electronic states (28 atoms): 47 s on 16 vCPUs (AMD EPYC).", "optB88-vdW single point, with a search for lower electronic states (28 atoms): 23 s on 16 vCPUs (AMD EPYC).", "RPBE single point, with a search for lower electronic states (28 atoms): 15 s on 16 vCPUs (AMD EPYC).", "rev-vdW-DF2 forces for phonopy's finite displacements, in the DFT code (84 atoms): 120 s on 16 vCPUs (AMD EPYC)."]}